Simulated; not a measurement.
{"formula": "YCu2B2C", "space_group": "I4/mmm", "property": "optical response and colour of a metal", "method": {"name": "r²SCAN", "program": "dft", "known_error": "In our tests on 21 metals, its reflectance near 633 nm missed the measured one by 4 percentage points in the median, but by 19 to 28 in copper, TiN and AuAl₂, and in an earlier test by 38 in VN."}, "notes": ["The spectrum is that of independent particles, without local fields or spin–orbit coupling. The free electrons' damping isn't calculated, but taken as 0.1 eV. The transitions between bands are smeared by 0.1 eV, and their lifetimes, which would smooth peaks and dips, are left out.", "A reflectance is a flat surface's at normal incidence, and the colour is that of its mirror reflection in daylight. They and ε are means over polarisations. The film is free-standing and has that mean ε, and the sunlight is AM1.5G. The sphere is far smaller than the wavelength, and a value for a range is a mean over photon energy. The dip is the lowest clear local minimum from 390 to 750 nm, and its place is only rough.", "r²SCAN puts the filled d bands of Cu too high, so any transitions from them begin too low, in a true metal by some tenths of an eV.", "The lowest plasmon is taken as the first energy at which ε₁ rises through zero with an ε₂ under 2, or under 5 if that zero is sharp. The strongest peak of energy loss can lie far higher. Over 8 eV ε₁ often grazes zero, so the plasmon can be many eV wide, and another zero could have counted. Its energy hasn't been tested against measurement."], "values": {"unscreened_plasma_energy_of_free_electrons_eV": 5.14, "least_unscreened_plasma_energy_over_polarisations_eV": 4.51, "polarisation_of_plasmon_and_onset": "across c", "lowest_plasmon_eV": 18.06, "interband_onset_eV": null, "reflectance_percent": {"450 nm": 38, "550 nm": 39, "633 nm": 43, "650 nm": 43}, "permittivity_at_633_nm": {"ε1": 0.65, "ε2": 11}, "dip_in_reflectance": {"wavelength_nm": 460, "reflectance_percent": 38}, "interband_ε2": {"0.5 eV": 15, "0.75 eV": 21, "1 eV": 21, "1.25 eV": 13, "1.5 eV": 9.9, "2 eV": 11, "3 eV": 13, "5 eV": 6.8}, "colour_CIELAB": {"L*": 69, "a*": 2, "b*": 1, "C*": 2}, "sunlight_absorbed_by_an_opaque_piece_percent": 46, "daylight_through_a_10_nm_film_percent": 39, "width_of_hyperbolic_range_eV": 0.0, "absorption_of_a_small_sphere_in_water_um2_per_um3": {"400 to 700 nm": 19, "700 to 1350 nm": 10}, "mean_interband_ε2_from_800_to_2500_nm": 16}, "structure": {"cell": {"a": 3.534, "c": 10.97}, "sites": [["Y", "2a", 0, 0, 0], ["Cu", "4d", 0, 0.5, 0.25], ["B", "4e", 0, 0, 0.3672], ["C", "2b", 0, 0, 0.5]], "relaxed_in": "r²SCAN", "starting_structure": "a calculated one from the Alexandria database"}, "ground_state": {"method": "r²SCAN", "program": "dft", "energy_above_hull_meV_per_atom": 51, "magnetic_order": "none"}, "notes_on_the_results": {"notes": ["The free electrons' plasma energy is 5.14 eV (5.4 across c and 4.5 along c). The plasmon is given for light polarised across c, where the crystal conducts best. That polarisation's ε₁ first rises through zero at 1.98 eV, but with an ε₂ of 7.8 that is too damped to count as a plasmon. The lowest zero that is sharp, or has little loss, is the plasmon at 18.06 eV. By axis, the lowest plasmons are: none under 8 eV (a zero at 1.98 eV is too damped) across c and 5.91 eV (a zero at 1.51 eV is too damped) along c.", "Up to 8 eV, the mean ε₂ of the transitions between bands has local peaks of 22 at 0.9 eV, 14 at 3.1 eV and 6.4 at 6.8 eV. For light polarised across c, the ε₂ of the transitions between bands is already over 1 at 0.3 eV, the lowest energy that is looked at, so no onset is given. A clear window, in which it stays under 1 just above the plasmon, is looked for only where the plasmon lies under 5 eV.", "At 633 nm, by axis, ε is −0.19 + 7.9i across c and 2.3 + 19i along c. Depending on the polarisation, it reflects 39% across c and 51% along c, a contrast of 12 points.", "The absorption of a small sphere of it in water has no strong, clear peak between 0.5 and 5 eV, but rises to 58 μm² per μm³ by 5 eV. The sphere's plasmon needs ε₁ near −3.5 and a small ε₂.", "From 3.04 eV to 5.20 eV, ε₁ is negative for one polarisation and positive for another, and that is the widest of several such stretches. But to count as hyperbolic it has to be larger in size than ε₂ in both, and no such range is 0.05 eV wide. Within that stretch it comes nearest at 3.88 eV, where ε is 2.9 + 7.3i across c and −5.3 + 6.8i along c."]}, "run_times": {"this_property": ["r²SCAN single point with independent-particle optics (6 atoms, 864 k-points, 59 bands, k·p interpolation between the k-points): 34 s on 4 vCPUs (AMD EPYC)."]}}